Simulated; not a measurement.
{"formula": "TaFeB", "space_group": "P-62m", "property": "magnetic moments under pressure", "method": {"name": "r²SCAN, from cells of slightly less and more volume with the shape and atoms relaxed, at 0 K", "program": "dft", "known_error": "In our tests of r²SCAN on three strongly magnetic metals, the net moment's fall with pressure was within 12% of the measured one in two of them, but three times too small in YFe₂, and in 29 crystals whose d ln m/d ln V was 1 or more, another meta-GGA found no magnetic order in half, and typically differed by a factor of two in the rest."}, "notes": ["The values leave out spin–orbit coupling.", "The remaining notes are on the crystal's structure and ground state.", "r²SCAN puts the magnetic metals Cr, Fe and Co too low in energy beside many of their compounds, so one that has been made can seem unstable, most of all where that element is among its competing phases.", "r²SCAN can give a metal moments that are too large, or that the real one lacks, and can choose the wrong order."], "caution": "The crystal's structure or ground state is in some doubt; see the notes after the results.", "values": {"log_moment_slope_with_log_volume": 3.36, "hydrostatic_bulk_modulus_GPa": 262}, "structure": {"cell": {"a": 6.01, "c": 3.157}, "sites": [["Ta", "3f", 0.4093, 0, 0], ["Fe", "3g", 0.7569, 0, 0.5], ["B", "1a", 0, 0, 0], ["B", "2d", "1/3", "2/3", 0.5]], "relaxed_in": "r²SCAN", "starting_structure": "a calculated one from the Materials Project"}, "ground_state": {"method": "r²SCAN", "program": "dft", "energy_above_hull_meV_per_atom": 32, "magnetic_order": "ferrimagnetic"}, "notes_on_the_results": {"notes": ["With 2% less and more volume (steps of 0.02 in ln V), and the shape and atoms relaxed, in the same magnetic order, the pressure changes by +5.48 and −4.99 GPa, which is a bulk modulus of 262 GPa. Each 1% of volume changes a by 0.36% and c by 0.29%.", "The integral of the spin density's size, which is 0.57 μB per atom, changes by −6.67% when squeezed and by +6.77% when stretched, so d ln m/d ln V is 3.36. The net moment changes by −0.025 and +0.024 μB per formula unit.", "The remaining notes are on the crystal's structure and ground state.", "Learned potentials relaxed some other structures of this formula and put them higher, and DFT didn't calculate them, so one may still be lower.", "A non-collinear magnetic order, of which none was calculated, is likely to be lower.", "In its magnetic order, a distortion shifts atoms by up to 0.01 Å, which is averaged out in the structure that is given."]}, "run_times": {"this_property": ["r²SCAN relaxation in a fixed cell, 8 runs (9 atoms, 864 k-points, spin-polarised): from 32 s (2 steps) to 2.3 min (5 steps) on 16 vCPUs (AMD EPYC), summing to 7.4 min."]}}